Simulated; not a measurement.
{"formula": "PuIr2Si2", "space_group": "P4/nmm", "property": "altermagnetism and spin splitting", "method": {"name": "r²SCAN", "program": "dft", "known_error": "Its classing of a given order agreed with a second analysis for all 137 antiferromagnets in our tests, so it is as sure as the calculated order and structure."}, "notes": ["These values belong to the calculated collinear order, which may well not be the real one, and another order would have others.", "In the calculated order, spins are opposed in half of the Pu–Pu pairs at 4.14 Å and in half at 5.62 Å. The real crystal's pattern can be another.", "The values leave out spin–orbit coupling.", "The remaining notes are on the crystal's structure and ground state.", "A real form can lie above another if it is made at high pressure or temperature. DFT can also misrank two forms, as r²SCAN puts rutile above anatase, and hcp Co above bcc.", "A partly filled 5f shell has several states in r²SCAN, and a calculation can end in one that is up to 0.1 eV per atom above the lowest, with another gap and another ranking of the magnetic orders. In our tests, r²SCAN's volumes for metals with moments on plutonium ran from 6% too small to 10% too large.", "The moments on plutonium are the spins alone, without the orbital moment, which opposes the spin and is usually as large or larger. The real moments on plutonium, and their order, may be quite different, and in many such metals they vanish. With five 5f electrons plutonium's real moment is about 1 μB at most, and with six it is zero, so a larger spin here doesn't mean a larger real moment.", "DFT can miss strong correlation in the 5f bands of plutonium, so the real states at the Fermi level may be quite different.", "r²SCAN can give a metal moments that are too large, or that the real one lacks, and can choose the wrong order."], "caution": "The crystal's structure or ground state is in some doubt; see the notes after the results.", "values": {"is_altermagnet": false, "largest_spin_moment_within_a_sphere_μB": 4.75}, "structure": {"origin_choice": 2, "cell": {"a": 4.139, "c": 9.815}, "sites": [["Pu", "2c", 0.25, 0.25, 0.2558], ["Ir", "2a", 0.75, 0.25, 0], ["Ir", "2c", 0.25, 0.25, 0.627], ["Si", "2b", 0.75, 0.25, 0.5], ["Si", "2c", 0.25, 0.25, 0.8701]], "relaxed_in": "r²SCAN", "starting_structure": "a calculated one from the Materials Project"}, "ground_state": {"method": "r²SCAN", "program": "dft", "energy_above_hull_meV_per_atom": 34, "magnetic_order": "antiferromagnetic"}, "notes_on_the_results": {"notes": ["It isn't an altermagnet, since a translation takes one spin's atoms to the other's, which makes the two spins' bands the same at every k-point. None of the orders that were searched is one.", "The remaining notes are on the crystal's structure and ground state.", "The crystal lies 34 meV per atom above another structure of this formula, one built by analogy with a form of UIr₂Si₂, in space group I4/mmm.", "In its magnetic order, a distortion strains the crystal by up to 0.3% and shifts atoms by up to 0.02 Å, which is averaged out in the structure that is given."]}}